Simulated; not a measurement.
{"property": "capture of carriers at a defect's level", "host": "zinc-blende AlAs", "formula": "AlAs", "space_group": "F-43m", "defect": "Cr on a site of Al", "symbol": "Cr_Al", "level": "(0/-1)", "series": ["Capture at the levels of Cr_Al in zinc-blende AlAs", "Capture at the (0/-1) level of Cr_Al in zinc-blende AlAs, alone and with a neighbouring defect", "Capture at the (0/-1) level of defects on a site of Al in zinc-blende AlAs", "Capture at the (0/-1) level of Cr on a cation's site, in several hosts"], "method": "Every value is calculated by DFT, and not measured, in our plane-wave PAW DFT code. Each is under its method's name: the screened hybrid HSE06; DD-r²SCAN, which is r²SCAN with a share of 1/ε∞ = 0.121 of unscreened exact exchange; the middle-range hybrid HISS; or plain r²SCAN, whose gap is too narrow. The cell has 216 sites, on r²SCAN's lattice, with a shifted 2×2×2 k-mesh and smooth cutoffs centred on 390 eV (HSE06 and HISS) and 480 eV (DD-r²SCAN and r²SCAN). The defect's runs and the band edges take large frozen cores for As. Each charge's start came from a search of many sites, shapes and spins in r²SCAN and HSE06. HSE06 relaxed those starts. To find two states that a downhill path joins, one charge's structure is then given the other charge and relaxed. Each method relaxed both states at those spins, and followed each along the line through the minima, with closed shells kept unpolarised. Lower electronic states were searched for at both minima's structures, and not at the other points. The points take a looser SCF tolerance than the default, which moved a test's energy by under 0.2 meV. Where the carrier leaves its orbital on the defect, the difference of the two curves is extended as a straight line. Levels have Kumagai and Oba's correction (Phys. Rev. B 89, 195205), and count from that method's own band edges. The ions beyond the cell are added, as a second vibration that a point charge displaces, to the relaxation energies, Huang–Rhys factors, light, barriers and cross-sections. Cross-sections follow Alkauskas, Yan and Van de Walle (Phys. Rev. B 90, 075202), on each method's anharmonic curves. All take HSE06's electron–phonon coupling with the bands within 26 meV of the edge, uncorrected for the cell's charge, and a point charge's Sommerfeld factor at HSE06's harmonic mean mass. That analysis is by our own code. There is no spin–orbit coupling, dispersion term, vibrational entropy or narrowing of the gap by vibrations.", "lab_check": {"result": "This kind missed most of the marks that were set before it was compared with measurements. Only its levels passed. The figures are HSE06's, mostly for Si, Ge and GaN, and no gate oxide or silicon nitride was checked.", "levels": "Passed in HSE06 and DD-r²SCAN, and missed in the other two. 55 of 57 were found, and missed by 0.13 eV on average (10% of the gap), and by up to 0.67. DD-r²SCAN's missed by 0.13, HISS's by 0.18 and r²SCAN's by 0.28. Differences within a host missed by 0.14 eV, which is 90% of their mean size, though those over 0.2 eV had the right sign in 93% of pairs. The only three in oxides (Ga₂O₃ and ZnO) were all about 0.4 eV too shallow (34 to 71% of their depth). HSE06's gaps of GaN and AlN are 8% too narrow, and the other hybrids' 5 to 16% too wide. Oxides' gaps may be further off.", "relaxation_energies": "Missed. 20 were too large by 0.17 eV on average (53% of the measured mean), as an offset and not a factor, and the other hybrids' were larger still. In GaN about 0.07 eV of that comes from how the measured ones are defined. Changes within a host were good to 28%, and those over 0.1 eV had the right sign in 96% of pairs. Ten phonon energies were 37% too low, largely as they leave out the ions beyond the cell.", "light": "Missed. All 16 energies were too low, by 0.45 eV on average (17%; DD-r²SCAN's missed by 12% and HISS's by 11%) and by up to 1.3 in ZnO, though changes over 0.2 eV within a host all had the right sign. Ten widths in GaN were within 11% on average, but their order was unreliable.", "cross_sections": "Missed badly. 30 of 44 got a value. The 16 that release under three times their relaxation energy were off by a median factor of 10, and by up to 10⁵. The other 14 were off by a median factor of about 6,000, and by up to 10¹⁰ or more, nearly all too low, as were all 7 at attractive centres.", "barriers": "Missed. The cross-sections' own had a value for only 11, which missed by 0.02 eV on average, or as much as their size. Of the 16 classical barriers on the curves, 8 were under 0.1 eV, and the rest were 0.12 to 2.3 eV. So a high barrier or a small cross-section here doesn't show that the real capture is slow."}, "known_error": "A random sample, of 69 levels of 25 defects, was repeated in HSE06 in a cell about twice as large, at one k-point. In gaps over 2 eV the levels moved by 0.3% of the gap on average, the relaxation energies by 1.5% of their mean and the barriers by 5% of theirs. In narrower gaps those were 1.3%, 7% and 27%, the last mostly in a few cases. Cross-sections typically moved under twofold, but at worst by over 10⁵ (in Ge). By the later, fuller set of those repeats, about one in nine distances between the minima, and one in seven Huang–Rhys factors, moved by 10% or more. Searching 26 crossings in all coordinates changed their barriers by about 20% of their mean, and lowered 5 by over 0.1 eV. In a small cell, VASP's HSE06 repeated 172 sums of the two relaxation energies to 0.3% of their mean in the wider gaps, and to 0.5% in the narrower. In one more it ended in another electronic state, and was 55% higher. A barrier that rests on an extended curve is rough. Searching 47 defects again, with three times the random moves, found a state that was over 0.1 eV lower at 5 of their 154 stable charges (3%), all in oxides.", "definitions": "Q is the mass-weighted distance along the straight line from the higher charge's minimum (x = 0) to the lower's (x = 1). A charge's relaxation energy is its energy at the other's structure above its own minimum. Its phonon energy is from the cell's curvature along Q about that minimum, and its Huang–Rhys factor counts the phonons in its relaxation. A barrier on the curves is the least classical energy at which the two states meet, with the carrier at its band's edge. Tunnelling or a crossing off the line can make a real activation energy far lower, and a repulsive centre's field adds to it. Marcus's is (released − λ)²/4λ, for the mean relaxation energy λ, where the two are within twofold. A capture is inverted if it releases more than the final charge's relaxation energy. Light's energies are vertical ones, between the level and that band's edge. They're given where they lie in the gap and both charges keep the carrier on the defect, and don't show that it glows. A width is at half height, for a Gaussian. It takes one vibration along the line for all those in the cell, and so is narrower than they would give wherever soft and stiff ones both take part. A cross-section is for direct capture by many phonons alone, into one final structure, and is the coefficient over √(3kT/m), with the density-of-states mass. It leaves out capture through excited or hydrogen-like states, other vibrations, Auger capture and light, so a real one can be far larger. The carrier is taken to be in its band, though many oxides trap holes by themselves. A host's atom between the sites, with an empty site beside it, has sometimes just swung aside by about 1 Å, with its bonds whole. A small v is a vacancy.", "band_gap_eV": {"HSE06": 2.08, "DD-r²SCAN": 2.35, "HISS": 2.38, "r²SCAN": 1.81}, "level_above_valence_band_eV": {"HSE06": 0.99, "DD-r²SCAN": 1.18, "HISS": 0.94, "r²SCAN": 1.05}, "distance_between_the_minima_u½Å": {"HSE06": 2.42, "DD-r²SCAN": 2.31, "HISS": 2.29, "r²SCAN": 2.28}, "longest_move_of_an_atom_Å": {"HSE06": 0.13, "DD-r²SCAN": 0.13, "HISS": 0.12, "r²SCAN": 0.12}, "part_of_each_relaxation_energy_from_ions_beyond_the_cell_eV": 0.03, "states": [{"charge": 0, "net_spin_μB": 3, "structure_in_HSE06": "One Cr lies on a 4-fold site of Al, with 4 As at 2.47 to 2.48 Å.", "relaxation_energy_eV": {"HSE06": 0.19, "DD-r²SCAN": 0.19, "HISS": 0.2, "r²SCAN": 0.18}, "phonon_energy_meV": {"HSE06": 15, "DD-r²SCAN": 16, "HISS": 17, "r²SCAN": 16}, "Huang_Rhys_factor": {"HSE06": 11.0, "DD-r²SCAN": 11.0, "HISS": 11.0, "r²SCAN": 10.0}}, {"charge": -1, "net_spin_μB": 4, "structure_in_HSE06": "One Cr lies on a 4-fold site of Al, with 4 As at 2.52 Å.", "relaxation_energy_eV": {"HSE06": 0.18, "DD-r²SCAN": 0.19, "HISS": 0.2, "r²SCAN": 0.17}, "phonon_energy_meV": {"HSE06": 15, "DD-r²SCAN": 16, "HISS": 17, "r²SCAN": 15}, "Huang_Rhys_factor": {"HSE06": 11.0, "DD-r²SCAN": 10.0, "HISS": 11.0, "r²SCAN": 9.8}}], "electron_capture": {"reaction": "Cr_Al(0) + e⁻ → Cr_Al(-1)", "centre": "neutral", "energy_released_eV": {"HSE06": 1.1, "DD-r²SCAN": 1.17, "HISS": 1.44, "r²SCAN": 0.76}, "barrier_rests_on_an_extended_curve_in": "HSE06 and r²SCAN", "Marcus's_barrier_eV": {"HSE06": 1.1, "DD-r²SCAN": 1.27, "HISS": 1.86, "r²SCAN": 0.49}, "emitted_light_eV": {"HSE06": 0.91, "DD-r²SCAN": 0.99, "HISS": 1.23, "r²SCAN": 0.59}, "its_width_at_0_K_eV": {"HSE06": 0.14, "DD-r²SCAN": 0.14, "HISS": 0.15, "r²SCAN": 0.14}, "absorbed_light_that_frees_the_carrier_eV": {"HSE06": 1.29, "DD-r²SCAN": 1.37, "HISS": 1.64, "r²SCAN": 0.94}, "doubts_on_the_cross_section": "In HSE06 the capture releases over three times its relaxation energy, where one vibration gives far too little, and other routes usually take over.", "direct_multiphonon_cross_section_at_300_K_cm²": {"HSE06": "under 1e-24", "DD-r²SCAN": "under 1e-24", "HISS": "under 1e-24", "r²SCAN": 3.4e-21}, "in_HSE06": {"coupling_eV_per_u½Å": 0.0068, "coupling_taken_at": "Cr_Al(-1)", "Sommerfeld_factor_at_300_K": 1.0}}, "hole_capture": {"reaction": "Cr_Al(-1) + h⁺ → Cr_Al(0)", "centre": "attractive", "energy_released_eV": {"HSE06": 0.99, "DD-r²SCAN": 1.18, "HISS": 0.94, "r²SCAN": 1.05}, "barrier_rests_on_an_extended_curve_in": "HSE06, DD-r²SCAN, HISS and r²SCAN", "Marcus's_barrier_eV": {"HSE06": 0.84, "DD-r²SCAN": 1.28, "HISS": 0.66, "r²SCAN": 1.11}, "emitted_light_eV": {"HSE06": 0.79, "DD-r²SCAN": 0.98, "HISS": 0.74, "r²SCAN": 0.87}, "its_width_at_0_K_eV": {"HSE06": 0.15, "DD-r²SCAN": 0.15, "HISS": 0.16, "r²SCAN": 0.15}, "absorbed_light_that_frees_the_carrier_eV": {"HSE06": 1.17, "DD-r²SCAN": 1.36, "HISS": 1.14, "r²SCAN": 1.22}, "doubts_on_the_cross_section": "In HSE06 the capture releases over three times its relaxation energy, where one vibration gives far too little, and other routes usually take over. An attractive centre often captures much faster through its hydrogen-like states.", "direct_multiphonon_cross_section_at_300_K_cm²": {"HSE06": 2e-23, "DD-r²SCAN": "under 1e-24", "HISS": 4.2e-22, "r²SCAN": "under 1e-24"}, "in_HSE06": {"coupling_eV_per_u½Å": 0.0054, "coupling_taken_at": "Cr_Al(0)", "Sommerfeld_factor_at_300_K": 8.0, "coefficient_at_300_K_cm³_per_s": 2.4e-16, "cross_section_cm²": {"150 K": "under 1e-24", "450 K": 1.5e-21}, "its_activation_energy_near_300_K_eV": 0.27}}, "agreement_between_methods": {"the_level_lies": {"in the gap's lower half": "HSE06 and HISS", "in the gap's upper half": "DD-r²SCAN and r²SCAN"}, "the_lower_barrier_on_the_curves_is": {"the hole's": "HSE06, DD-r²SCAN and HISS", "the electron's": "r²SCAN"}, "the_electron's_capture_is": {"inverted": "HSE06, DD-r²SCAN, HISS and r²SCAN"}, "the_hole's_capture_is": {"inverted": "HSE06, DD-r²SCAN, HISS and r²SCAN"}, "range_of_λ_among_the_hybrids_as_percent_of_its_mean": 8}, "atoms_in_HSE06": {"orbital_that_takes_the_carrier": "By Löwdin's projections at x = 0.5 and one k-point, which can make like atoms differ, it has 45% on Cr1 (mostly d), 16% on As3 (mostly p) and 16% on As4 (mostly p), and 3% on the half of the atoms that is furthest from the defect.", "bonds_and_near_distances_that_change_most_Å_from_0_to_-1": ["Al1–As3 2.472 → 2.408", "Al2–As4 2.471 → 2.408", "As1–Cr1 2.470 → 2.516", "As2–Cr1 2.471 → 2.516", "As3–Cr1 2.484 → 2.516", "Al3–As3 2.466 → 2.434"], "columns": "atom | place at x = 0, in Å from the defect's middle | move to x = 1, in Å | moments at x = 0 and 1, in μB | Bader charges likewise", "nearest_atoms": ["Cr1 | 0.00 0.00 0.00 | -0.12 0.00 0.00 | 3.30 3.69 | 1.05 0.98", "Al1 | -0.11 -2.83 2.83 | -0.02 -0.05 0.05 | 0.00 0.01 | 2.06 2.08", "Al2 | -0.11 2.83 -2.83 | -0.02 0.05 -0.05 | 0.00 0.01 | 2.06 2.08", "Al3 | -2.94 0.01 2.83 | 0.01 -0.05 0.00 | 0.00 0.01 | 2.07 2.07"]}, "curves_in_HSE06": {"columns": "x | Q in u½Å | the cell's energy in eV above its own minimum, of Cr_Al(0) | of Cr_Al(-1). Brackets mark a point that the curve leaves out, as one charge's electrons are changing their state there or before it, and a dash one that wasn't obtained.", "points": ["-4.11 | -9.96 | 2.588 | –", "-2.99 | -7.25 | 1.394 | –", "-1.94 | -4.71 | 0.595 | –", "-0.93 | -2.25 | 0.137 | (0.532)", "0.00 | 0.00 | 0.000 | 0.156", "0.25 | 0.61 | 0.010 | 0.089", "0.50 | 1.21 | 0.040 | 0.040", "0.75 | 1.82 | 0.092 | 0.010", "1.00 | 2.42 | 0.164 | 0.000", "1.93 | 4.69 | (0.421) | 0.148", "2.87 | 6.96 | – | 0.614", "3.79 | 9.19 | – | 1.410", "4.74 | 11.50 | – | 2.607"]}, "host_crystal": {"primitive_cell_Å": ["2.8394 -2.8394 0.0000", "-2.8394 0.0000 -2.8393", "2.8394 2.8394 0.0000"], "supercell_matrix": [[-3, -6, -3], [-3, 0, 3], [-3, 0, -3]], "nearest_image_Å": 17, "means_over_directions_in_r²SCAN": {"optical_permittivity": 8.26, "static_permittivity": 10.3, "mean_longitudinal_optical_phonon_meV": 49}, "masses_of_one_band_and_valley_in_HSE06": {"electron": {"density_of_states": 0.35, "harmonic_mean": 0.31}, "hole": {"density_of_states": 0.94, "harmonic_mean": 0.25}}}, "run_times": ["HSE06 relaxation and search for lower electronic states in our DFT code, 3 runs (216 atoms): 133 to 141 s each on one H100.", "HSE06 in our DFT code: both charges' relaxations, the points of both curves, and the searches for lower electronic states (216 atoms): 816 s on one H100.", "HSE06 relaxation of the perfect supercell, and band edges in the primitive cell, in our DFT code (216 atoms): 18 s on one H200.", "HSE06 electron–phonon couplings with the band edges in our DFT code (216 atoms): 528 s on one H100.", "DD-r²SCAN in our DFT code: both charges' relaxations, the points of both curves, and the searches for lower electronic states (216 atoms): 1,488 s on one H100.", "DD-r²SCAN relaxation of the perfect supercell, and band edges in the primitive cell, in our DFT code (216 atoms): 24 s on one H100.", "HISS in our DFT code: both charges' relaxations, the points of both curves, and the searches for lower electronic states (216 atoms): 803 s on one H100.", "HISS relaxation of the perfect supercell, and band edges in the primitive cell, in our DFT code (216 atoms): 39 s on one H200.", "r²SCAN in our DFT code: both charges' relaxations, the points of both curves, and the searches for lower electronic states (216 atoms): 6,570 s on 32 vCPUs (AMD EPYC 9755).", "r²SCAN relaxation of the perfect supercell, and band edges in the primitive cell, in our DFT code (216 atoms): 101 s on 32 vCPUs (AMD EPYC 9755)."]}